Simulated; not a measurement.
{"material": "amorphous Sc₁O₁.₂₉N₀.₁₄ on 4H-SiC", "family": "amorphous insulators on GaN and silicon carbide", "design": {"channel": "4H-SiC", "host": "Sc", "guest": null, "share": 0.4, "nitrogen": 0.1}, "what": "one cell of amorphous Sc₁O₁.₂₉N₀.₁₄", "formula": "Sc44N6O57", "method": "Quenched from the melt with the learned potential PET-MAD, which also gave the vibrations, and relaxed with its cell in r²SCAN (our DFT code). The gap with vibrations is from one snapshot, so its difference from the gap at rest is noisy. A gap is at Γ. It passes over one filled level for every 20 anions, and up to as many empty ones that are spread over fewer than ten atoms. Our DFT code is version 0.2.0, and VASP is version 6.6.1, in our patched build r10. PET-MAD gives forces in two ways, as the gradient of its energy and by a quicker direct prediction, which needn't agree with it. This cell was quenched with the gradient, and the glasses in the method's own check against measurements with the direct forces. The optical permittivity is from r²SCAN in VASP.", "check_against_measurements": {"summary": "Barriers for holes were compared with 18 photoemission values from three groups, mostly of simple oxides on GaN. A change of insulator within one group's values was 0.63 eV off, against 1.03 eV for predicting no change, but among the metal oxides alone it was hardly better than predicting no change. Barriers for electrons failed the same check (1.6 eV off, no better than no change), and oxynitrides, the interface's own dipole and the other properties are unchecked.", "properties": {"barrier for holes": {"bar": "missed, with an error in a change of 0.63 eV, where 0.5 was allowed and predicting no change gives 1.03", "least_change_taken_as_resolved": "0.65 eV"}}, "failed": {"barrier for electrons": "an error in a change of 1.63 eV, against a bar of 0.50 and 1.60 for predicting no change"}}, "known_limit": "Against 12 measured cases on GaN and SiC, ten of this method's conduction edges were within about 0.8 eV, as often high as low. MgO's was about 3 eV too low, and that of an oxide of Al and Ti 1.5 eV too high. So a change in the barrier for electrons between insulators was no better than predicting none.", "caveats": ["By our own rule, a cell is partly crystallised if its cations' strongest Bragg peak is over half a perfect crystal's. Glassy ones have 0.15 to 0.4 of it, and some lie between.", "The hybrid's gaps of these glasses can miss those of real films by about 2 eV either way. Silica's is 9.9 eV against a measured 8.9 (Afanas'ev and Stesmans, 2000), and MgO's barriers on GaN are 2.3 eV for holes and 0.1 for electrons, against a measured 1.2 and 2.8 (Supardan and colleagues, 2019)."], "quench_ps": 14.1, "partly_crystallised": false, "density_g_cm3": 3.517, "optical_permittivity_zz": 4.205, "gap_ev": {"r2scan": 3.454, "hse06": 4.438, "dielectric_dependent_pbe0": 5.082, "dielectric_dependent_pbe0_with_vibrations": 4.658}, "cations": {"Sc": {"anions_around": 5.545, "median_bond_angstrom": 2.095}}, "largest_force_left_ev_angstrom": 0.049, "structure_from_learned_potential": {"lattice_angstrom": [[11.21, 0.0, 0.0], [0.0, 11.21, 0.0], [0.0, 0.0, 11.21]], "sites_fractional": [["Sc", 0.5675, 0.9133, 0.748], ["Sc", 0.7288, 0.0716, 0.5902], ["Sc", 0.7886, 0.8422, 0.368], ["O", 0.0141, 0.3342, 0.4949], ["Sc", 0.6799, 0.3011, 0.4339], ["O", 0.2264, 0.4676, 0.5224], ["Sc", 0.4871, 0.3553, 0.1937], ["Sc", 0.1725, 0.2229, 0.1611], ["O", 0.0478, 0.8989, 0.4048], ["O", 0.1822, 0.1061, 0.5248], ["O", 0.1933, 0.068, 0.2564], ["Sc", 0.4207, 0.8062, 0.9675], ["Sc", 0.633, 0.0845, 0.9504], ["O", 0.2068, 0.8125, 0.9221], ["O", 0.8586, 0.401, 0.7313], ["O", 0.5649, 0.044, 0.1474], ["O", 0.913, 0.0943, 0.6648], ["N", 0.5427, 0.0231, 0.5953], ["Sc", 0.2504, 0.8658, 0.7408], ["Sc", 0.9182, 0.2747, 0.6358], ["Sc", 0.3038, 0.1343, 0.9219], ["Sc", 0.6175, 0.8659, 0.1483], ["O", 0.6963, 0.5703, 0.718], ["O", 0.7561, 0.1684, 0.0645], ["Sc", 0.891, 0.8163, 0.0971], ["O", 0.3912, 0.4815, 0.275], ["O", 0.3605, 0.2555, 0.5557], ["Sc", 0.9977, 0.011, 0.2712], ["Sc", 0.013, 0.781, 0.5957], ["O", 0.1327, 0.4102, 0.0957], ["O", 0.5564, 0.4324, 0.4913], ["Sc", 0.6088, 0.6078, 0.0572], ["O", 0.3258, 0.9769, 0.0392], ["N", 0.1271, 0.1377, 0.9943], ["O", 0.0454, 0.5155, 0.8671], ["O", 0.1161, 0.6905, 0.4678], ["Sc", 0.8911, 0.9336, 0.7922], ["O", 0.9423, 0.9598, 0.9628], ["Sc", 0.7468, 0.692, 0.5876], ["Sc", 0.5422, 0.5691, 0.3763], ["O", 0.6665, 0.285, 0.8687], ["O", 0.1656, 0.3216, 0.315], ["O", 0.7238, 0.0072, 0.7871], ["N", 0.8281, 0.9562, 0.219], ["Sc", 0.5224, 0.6437, 0.7433], ["Sc", 0.5037, 0.8665, 0.4884], ["O", 0.561, 0.4088, 0.0404], ["O", 0.8402, 0.8499, 0.5481], ["O", 0.0827, 0.2639, 0.7263], ["O", 0.9369, 0.3105, 0.9653], ["Sc", 0.8003, 0.5545, 0.2898], ["Sc", 0.1427, 0.9464, 0.0267], ["O", 0.0324, 0.5249, 0.3229], ["O", 0.501, 0.4156, 0.7445], ["O", 0.7927, 0.5203, 0.9565], ["O", 0.5053, 0.6423, 0.918], ["O", 0.4796, 0.1517, 0.9017], ["N", 0.5948, 0.7784, 0.6322], ["O", 0.5732, 0.9111, 0.9515], ["Sc", 0.973, 0.501, 0.0425], ["Sc", 0.8647, 0.563, 0.7948], ["O", 0.9173, 0.7497, 0.793], ["O", 0.294, 0.3111, 0.8903], ["Sc", 0.2815, 0.6889, 0.5474], ["Sc", 0.0633, 0.7278, 0.2974], ["Sc", 0.7094, 0.1049, 0.2386], ["O", 0.9273, 0.6154, 0.5991], ["O", 0.8871, 0.7189, 0.2709], ["O", 0.7072, 0.6552, 0.4188], ["O", 0.7543, 0.1239, 0.4168], ["O", 0.8142, 0.4058, 0.3958], ["O", 0.9799, 0.1874, 0.2081], ["Sc", 0.0992, 0.0914, 0.6836], ["Sc", 0.1118, 0.3341, 0.8907], ["Sc", 0.3659, 0.7516, 0.2573], ["Sc", 0.7528, 0.3526, 0.0115], ["O", 0.063, 0.9205, 0.7174], ["O", 0.2137, 0.6677, 0.2247], ["O", 0.8653, 0.4285, 0.1689], ["Sc", 0.4055, 0.4249, 0.5929], ["N", 0.3111, 0.8855, 0.5589], ["O", 0.3901, 0.5949, 0.6429], ["O", 0.7299, 0.7416, 0.0831], ["O", 0.7242, 0.2519, 0.607], ["O", 0.6194, 0.879, 0.3406], ["Sc", 0.3862, 0.0513, 0.1885], ["Sc", 0.6787, 0.3824, 0.7206], ["Sc", 0.9657, 0.3477, 0.3057], ["Sc", 0.0797, 0.6945, 0.8699], ["O", 0.0619, 0.8758, 0.1679], ["O", 0.4229, 0.6983, 0.4181], ["O", 0.1628, 0.7106, 0.6966], ["O", 0.6048, 0.2575, 0.2788], ["N", 0.4867, 0.743, 0.1319], ["O", 0.368, 0.9228, 0.3166], ["Sc", 0.0504, 0.5212, 0.5058], ["Sc", 0.4785, 0.3332, 0.8974], ["O", 0.4154, 0.8212, 0.7898], ["O", 0.9984, 0.678, 0.036], ["Sc", 0.194, 0.2891, 0.4866], ["Sc", 0.9393, 0.1462, 0.0296], ["Sc", 0.2109, 0.4872, 0.243], ["Sc", 0.3725, 0.0845, 0.6081], ["O", 0.6333, 0.5277, 0.2296], ["Sc", 0.2169, 0.9637, 0.4169], ["O", 0.2711, 0.0557, 0.7599], ["O", 0.3591, 0.2275, 0.1437]]}, "structure_after_r2scan": {"lattice_angstrom": [[11.184, -0.021, 0.109], [-0.021, 11.088, 0.182], [0.109, 0.182, 11.326]], "sites_fractional": [["Sc", 0.5717, 0.9117, 0.7478], ["Sc", 0.7376, 0.0655, 0.5874], ["Sc", 0.7879, 0.8442, 0.3629], ["O", 0.0162, 0.3348, 0.4957], ["Sc", 0.6791, 0.2977, 0.4359], ["O", 0.2262, 0.4705, 0.5279], ["Sc", 0.4885, 0.3554, 0.2001], ["Sc", 0.1729, 0.2293, 0.158], ["O", 0.0519, 0.9004, 0.4071], ["O", 0.1852, 0.1089, 0.5225], ["O", 0.1949, 0.0725, 0.2586], ["Sc", 0.4176, 0.8025, 0.9674], ["Sc", 0.6303, 0.0876, 0.9524], ["O", 0.2076, 0.8101, 0.9172], ["O", 0.8565, 0.3974, 0.7352], ["O", 0.5602, 0.0446, 0.1374], ["O", 0.9155, 0.09, 0.6624], ["N", 0.5477, 0.0237, 0.5952], ["Sc", 0.2539, 0.8629, 0.7376], ["Sc", 0.9184, 0.2737, 0.6384], ["Sc", 0.2996, 0.1321, 0.9149], ["Sc", 0.614, 0.8647, 0.1385], ["O", 0.6947, 0.5677, 0.7167], ["O", 0.7524, 0.1671, 0.069], ["Sc", 0.8941, 0.8171, 0.1003], ["O", 0.3893, 0.4823, 0.2788], ["O", 0.362, 0.2568, 0.5546], ["Sc", 0.0043, 0.0146, 0.2728], ["Sc", 0.0104, 0.7843, 0.5922], ["O", 0.1325, 0.4147, 0.0948], ["O", 0.5566, 0.4307, 0.4972], ["Sc", 0.611, 0.6033, 0.0574], ["O", 0.3218, 0.9738, 0.0379], ["N", 0.1255, 0.1384, 0.9956], ["O", 0.0412, 0.5155, 0.8645], ["O", 0.1178, 0.6924, 0.4687], ["Sc", 0.8929, 0.9337, 0.7951], ["O", 0.9443, 0.9572, 0.9627], ["Sc", 0.7436, 0.6886, 0.5806], ["Sc", 0.5374, 0.5651, 0.3762], ["O", 0.6645, 0.2826, 0.8732], ["O", 0.1673, 0.3241, 0.3131], ["O", 0.7256, 0.0045, 0.7871], ["N", 0.836, 0.9622, 0.2152], ["Sc", 0.5212, 0.6395, 0.7469], ["Sc", 0.5063, 0.8681, 0.4884], ["O", 0.5625, 0.4069, 0.0437], ["O", 0.8377, 0.8513, 0.5399], ["O", 0.0798, 0.2607, 0.7285], ["O", 0.9344, 0.31, 0.9705], ["Sc", 0.796, 0.5562, 0.2867], ["Sc", 0.1397, 0.9413, 0.0207], ["O", 0.0384, 0.5279, 0.3248], ["O", 0.5011, 0.4156, 0.7499], ["O", 0.7904, 0.5228, 0.9585], ["O", 0.5052, 0.6389, 0.9219], ["O", 0.4756, 0.1521, 0.9029], ["N", 0.5951, 0.7775, 0.6311], ["O", 0.5719, 0.9081, 0.9526], ["Sc", 0.9723, 0.5018, 0.0404], ["Sc", 0.8612, 0.5622, 0.7936], ["O", 0.915, 0.749, 0.789], ["O", 0.2906, 0.3125, 0.8858], ["Sc", 0.2814, 0.6849, 0.5482], ["Sc", 0.0656, 0.7298, 0.2993], ["Sc", 0.6973, 0.092, 0.2485], ["O", 0.9249, 0.6166, 0.5977], ["O", 0.89, 0.7198, 0.2718], ["O", 0.6993, 0.6615, 0.4118], ["O", 0.7609, 0.1245, 0.4167], ["O", 0.8134, 0.4086, 0.3971], ["O", 0.984, 0.1927, 0.2097], ["Sc", 0.1018, 0.0906, 0.6798], ["Sc", 0.1071, 0.3317, 0.8876], ["Sc", 0.3667, 0.7533, 0.2598], ["Sc", 0.7518, 0.3489, 0.0112], ["O", 0.0651, 0.9178, 0.7162], ["O", 0.2152, 0.6738, 0.2228], ["O", 0.8681, 0.4332, 0.1728], ["Sc", 0.4047, 0.423, 0.6023], ["N", 0.318, 0.888, 0.5578], ["O", 0.3894, 0.5945, 0.6476], ["O", 0.7323, 0.7382, 0.0912], ["O", 0.7282, 0.2487, 0.6071], ["O", 0.624, 0.9044, 0.3347], ["Sc", 0.3821, 0.053, 0.1813], ["Sc", 0.6774, 0.377, 0.7193], ["Sc", 0.9667, 0.3501, 0.3081], ["Sc", 0.0775, 0.6953, 0.8646], ["O", 0.0643, 0.8778, 0.1694], ["O", 0.4238, 0.699, 0.4194], ["O", 0.1627, 0.7099, 0.6939], ["O", 0.596, 0.248, 0.2894], ["N", 0.4872, 0.7389, 0.1333], ["O", 0.3696, 0.9245, 0.3142], ["Sc", 0.0499, 0.5221, 0.5062], ["Sc", 0.4743, 0.3347, 0.9056], ["O", 0.4182, 0.8194, 0.7911], ["O", 0.9995, 0.6808, 0.0319], ["Sc", 0.1984, 0.2934, 0.4825], ["Sc", 0.9351, 0.1426, 0.0405], ["Sc", 0.2108, 0.4913, 0.2377], ["Sc", 0.3762, 0.0838, 0.606], ["O", 0.6296, 0.5184, 0.2317], ["Sc", 0.2209, 0.9681, 0.4169], ["O", 0.2708, 0.0538, 0.7567], ["O", 0.3602, 0.234, 0.1408]]}, "run_times": ["r²SCAN and HSE06 on the channel's crystal in our DFT code (8 atoms): 8 s on 16 vCPUs (Intel Xeon).", "melt and quench of the insulator on the channel with PET-MAD, 10 runs (279 atoms): 700 to 2,378 s each on 16 vCPUs (AMD EPYC, Intel Xeon).", "r²SCAN relaxation of the stack in our DFT code, 10 runs (375 atoms): 166 to 859 s each on 16 vCPUs (AMD EPYC, Intel Xeon).", "melt, quench and vibrations of the glass with PET-MAD, on its energy's gradient, 6 runs (107 atoms): 2,991 to 4,789 s each on 4 vCPUs (AMD EPYC).", "r²SCAN relaxation of the glass in our DFT code, 6 runs (107 atoms): 149 to 299 s each on 16 vCPUs (AMD EPYC, Intel Xeon).", "levels of the glass in our DFT code, once with HSE06 and twice with dielectric-dependent PBE0, 6 runs (107 atoms): 268 to 497 s each on 16 vCPUs (AMD EPYC, Intel Xeon)."]}